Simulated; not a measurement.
{"formula": "Sb4(P2Se6)3", "space_group": "P2_1/c", "property": "point defect", "of": {"defect": "Sb vacancy", "site": ["Sb", "4e", 0.3896, 0.2129, 0.6422]}, "method": {"name": "HSE06 supercell at one k-point, with the atoms held where r²SCAN+rVV10 left them after a search in PBEsol, and corrected for its size", "program": "VASP 6.6.1, with our DFT code for the band gap and the permittivities, and pydefect 0.10.1 for the correction", "known_error": "This sort of defect wasn't checked systematically, but donors' levels deeper than 0.1 eV were 0.3 eV from measured ones on average, and anion vacancies' 0.5 eV."}, "notes": ["Charges from +3 to −3 were calculated, in a supercell of 112 atoms whose images lie 12.1 Å apart. There, at one mean-value k-point, away from Γ, VASP relaxed 27 defect structures with PBEsol, and then, with r²SCAN+rVV10, the best at each charge that the defect held. A relaxation stops, often at its first step in the second functional, once it is predicted to gain under 4 meV more in the first or 8 meV in the second, and that gain is counted. One that runs out of steps may have up to 50 meV left. The size correction (after Kumagai and Oba) uses a static permittivity of 13 to 50 by axis. Of two sites it is on the one that is lowest at a charge of +1, by 0.78 eV in PBEsol. Its other charges were started only there, and on another site its levels may differ.", "Only the nearest neighbours are listed, so longer bonds may be left out.", "The remaining notes are on the crystal's structure and ground state.", "The gap in r²SCAN+rVV10 is typically 20 to 30% too narrow, by our tests."], "caution": "Some of these results are doubtful; see the notes after them.", "structure": {"cell": {"a": 9.553, "b": 7.49, "c": 22.884, "beta": 113.64}, "sites": [["Sb", "4e", 0.0531, 0.0906, 0.343], ["Sb", "4e", 0.3896, 0.2129, 0.6422], ["P", "4e", 0.0752, 0.0704, 0.1439], ["P", "4e", 0.2472, 0.6491, 0.6856], ["P", "4e", 0.4229, 0.5477, 0.9513], ["Se", "4e", 0.1255, 0.1526, 0.0608], ["Se", "4e", 0.1483, 0.0537, 0.8811], ["Se", "4e", 0.1491, 0.2258, 0.7176], ["Se", "4e", 0.1578, 0.6498, 0.1077], ["Se", "4e", 0.1985, 0.5766, 0.9575], ["Se", "4e", 0.2242, 0.7487, 0.2698], ["Se", "4e", 0.4327, 0.1423, 0.3829], ["Se", "4e", 0.4739, 0.5356, 0.7025], ["Se", "4e", 0.4823, 0.1834, 0.053]], "relaxed_in": "r²SCAN+rVV10", "starting_structure": "a calculated one from the Materials Project"}, "values": {"host_band_gap_eV": 2.07, "stable_charges": null, "transition_levels": [{"charges": "+2/+1", "above_valence_band_eV": null, "below_conduction_band_eV": null}, {"charges": "+1/-1", "above_valence_band_eV": null, "below_conduction_band_eV": null}, {"charges": "-1/-3", "above_valence_band_eV": 0.95, "below_conduction_band_eV": 1.11}]}, "ground_state": {"method": "r²SCAN+rVV10", "program": "our DFT code", "energy_above_hull_meV_per_atom": 0, "magnetic_order": "none"}, "notes_on_the_results": {"notes": ["VASP then ran HSE06 on six of the defect's structures and on the perfect cell, with the atoms held. Those are the states that were stable in r²SCAN or might become so, and the hybrid hasn't tested any other charge. The valence-band top is the perfect cell's highest level, moved by r²SCAN's step from its k-point to the true top, and the gap of 2.1 eV is HSE06's by our DFT code. These values leave out spin–orbit coupling, which narrows the ground state's gap by 0.04 eV.", "As the Fermi level rises through the gap, the defect's charge seems to go from +2 to +1, then −1, then −3. (+2/+1) isn't settled, and came out 0.09 eV above the valence-band top and 1.98 eV below the conduction-band bottom. (+1/−1) isn't settled: at a charge of 0, not every starting structure settled in the search for a distortion that traps its hole. Whatever that state's energy, the charges +1 and −1 cross 0.81 eV above the valence-band top and 1.26 eV below the conduction-band bottom, so the acceptor level is at least that deep. The charge of +1 may not be stable at all, since the state at a charge of 0 may lie lower. (−1/−3) lies 0.95 eV above the valence-band top and 1.11 eV below the conduction-band bottom. It takes more than one electron at once, but there the charge −2 lies 0.05 eV higher, so near that a negative U isn't shown.", "Counting from the valence-band top, the study from r²SCAN+rVV10's energies, in the same gap, has (+2/+1) at 0.23 eV; (+1/−1) unsettled at 0.67 eV; (−1/−3) at 0.90 eV.", "At a charge of +1, one Se atom nearby moves 2.3 Å, into the empty site, and then has 2 Se at 2.34 to 2.44 Å, and 5 atoms have between them formed 2 Se–Se bonds of 2.34 to 2.44 Å and 1 P–Se bond of 2.37 Å. At a charge of +2, with one unpaired electron and 46% of the atoms' spin on two Se, one Se atom nearby moves 2.6 Å, into the empty site, and then has 2 Se at 2.32 to 2.42 Å, and 5 atoms have between them formed 2 Se–Se bonds of 2.32 to 2.42 Å and 1 P–Se bond of 2.33 Å. At a charge of −1, its 3 nearest Se (at first 2.65 to 2.74 Å away) move by up to 0.2 Å outwards and 0.7 Å inwards, and two Se have formed a bond of 2.43 Å. At a charge of −3, its 3 nearest Se (at first 2.65 to 2.74 Å away) move by up to 0.1 Å outwards and 0.1 Å inwards, and one Sb and one Se have formed a bond of 3.03 Å.", "That near the valence-band top, and at so high a charge, (+2/+1) may not lie in the gap at all, given the error of the correction for the cell's size. Not every starting structure settled in the search for a distortion that traps a hole at a charge of −1, so a lower state at a charge of 0 may have been missed."]}, "run_times": {"this_property": ["Our DFT code, r²SCAN single point, 2 runs (56 atoms): 18 s (9 k-points) and 47 s (32 k-points) on 16 vCPUs (AMD EPYC).", "Our DFT code, r²SCAN single point with band energies, 4 runs (56 atoms): from 33 s (18 k-points, bands at 4 k-points) to 1.9 min (9 k-points, bands at 32 k-points) on 16 vCPUs, summing to 4.7 min.", "Our DFT code, HSE06 single point with band energies (56 atoms, 4 k-points, bands at 3 k-points): 2.7 h on 32 vCPUs (AMD EPYC).", "Our DFT code, r²SCAN DFPT Γ-point phonons, permittivity and Born charges with their ground state (56 atoms, 12 k-points, 24-point k-mesh for the density and further k-points of its own for the field's response): 22 min on 16 vCPUs (AMD EPYC).", "Our DFT code, r²SCAN DFPT Γ-point phonons with their ground state (56 atoms, 40 k-points): 34 min on 16 vCPUs (AMD EPYC).", "pydefect, finite-size charge corrections, 50 runs: 2 to 8 s each on 4 vCPUs, summing to 3.0 min.", "Its runs, timed or not, include those on the perfect crystal, and the semilocal search for the defect's structures."]}}